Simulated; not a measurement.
{"material": "amorphous P₁₃Sb₈S₇₉", "nominal_atomic_percent": {"P": 13.0, "S": 79.0, "Sb": 8.0}, "how_its_cells_were_made": "A learned potential (a NEP) cooled 6 melts of about 100 atoms (starting temperature 1200 K) at 0.7 K/ps, under 0.3 GPa, and another, PET-MAD, annealed them. VASP, in r²SCAN+rVV10 without spin, then relaxed each glass's atoms and volume at 0 K. The melts were cooled under a load, which was chosen to bring six trial glasses near their measured densities. So fast a quench leaves more disorder than a real glass has, and the composition may really crystallise or unmix.", "cell": "Number 6 of 6. One cell's values scatter about the glass's.", "atoms_in_the_cell": {"P": 14, "S": 81, "Sb": 8}, "structure": {"method": "A learned potential's quench, last relaxed in r²SCAN+rVV10 by our DFT code.", "cubic_cell_side_angstrom": 14.184, "positions_angstrom": {"P": [[13.93, 5.08, 13.74], [6.35, 7.47, 4.14], [9.45, 1.54, 1.5], [13.71, 1.02, 8.05], [1.21, 7.52, 4.5], [3.67, 3.5, 0.14], [12.52, 4.61, 10.72], [6.35, 9.62, 6.66], [2.67, 12.6, 10.12], [5.28, 8.23, 12.85], [1.26, 7.58, 9.21], [5.0, 1.69, 7.25], [12.41, 6.78, 9.2], [8.89, 5.53, 10.51]], "S": [[4.71, 12.4, 10.23], [13.74, 11.58, 1.37], [2.74, 3.74, 10.98], [12.5, 13.45, 7.92], [8.44, 13.06, 9.95], [5.83, 5.52, 3.63], [10.61, 8.01, 9.56], [0.14, 9.15, 5.44], [13.54, 8.57, 9.03], [8.86, 9.42, 0.4], [1.72, 1.04, 1.75], [3.55, 9.06, 13.56], [8.66, 0.2, 6.38], [6.2, 14.05, 0.92], [6.06, 2.48, 5.6], [11.19, 8.62, 4.43], [8.89, 6.71, 12.19], [7.08, 9.79, 8.47], [11.13, 2.71, 1.87], [0.49, 0.93, 10.02], [7.98, 12.22, 13.21], [6.27, 1.41, 8.86], [6.24, 7.53, 6.28], [7.34, 3.83, 6.44], [0.11, 3.12, 12.93], [12.88, 14.09, 3.34], [0.7, 1.1, 6.51], [7.32, 4.39, 10.26], [10.38, 4.07, 10.62], [9.1, 6.81, 8.87], [8.38, 7.48, 3.73], [0.84, 5.63, 9.25], [5.43, 3.3, 0.94], [3.61, 3.24, 7.83], [10.77, 2.33, 5.22], [1.32, 7.93, 2.42], [8.98, 2.03, 13.72], [11.73, 4.1, 4.96], [2.2, 9.84, 2.5], [2.77, 0.59, 3.49], [4.53, 10.51, 6.39], [12.44, 2.59, 8.38], [5.78, 13.5, 3.0], [11.92, 6.05, 7.32], [0.09, 12.62, 3.13], [12.84, 9.79, 4.19], [9.72, 11.35, 12.41], [10.39, 9.09, 6.27], [6.26, 9.72, 11.86], [9.37, 10.87, 6.11], [4.2, 0.06, 6.53], [3.07, 5.56, 0.28], [1.42, 10.87, 0.92], [4.18, 4.16, 9.58], [9.89, 12.67, 2.9], [6.27, 7.46, 0.29], [12.46, 2.79, 12.11], [8.05, 1.67, 2.86], [11.32, 13.35, 4.37], [1.54, 6.08, 13.19], [5.29, 8.88, 3.32], [3.58, 2.48, 12.45], [2.43, 0.47, 9.65], [7.6, 10.54, 5.13], [1.92, 11.5, 8.56], [2.18, 8.41, 10.76], [10.57, 10.52, 14.06], [13.18, 5.23, 1.33], [2.37, 8.03, 7.51], [7.73, 11.08, 0.78], [1.92, 12.11, 11.94], [10.25, 13.73, 1.24], [5.13, 6.67, 11.54], [8.74, 5.48, 1.1], [2.04, 3.03, 1.45], [3.84, 13.04, 3.04], [0.19, 5.77, 4.39], [11.72, 13.33, 9.83], [12.75, 6.08, 12.3], [9.98, 0.22, 10.04], [4.57, 13.81, 14.08]], "Sb": [[7.02, 13.39, 7.87], [9.32, 2.38, 7.27], [10.46, 4.07, 14.12], [13.6, 4.34, 6.69], [4.39, 11.36, 12.66], [8.3, 4.97, 3.49], [3.74, 9.71, 8.77], [6.83, 5.46, 13.05]]}}, "density": {"method": "The volume that VASP's r²SCAN+rVV10 gave after the learned potential's quench.", "known_error": "It was about 4% under the measured density in 32 chalcogenide glasses and films.", "g_per_cm3": 2.33}, "thermal_conductivity": {"method": "Calculated by the harmonic theory of Allen and Feldman, in r²SCAN+rVV10 without spin, by our plane-wave PAW DFT code. That relaxed the cell's atoms again at its volume, to 0.003 eV/Å, and found its force constants by perturbation theory, at 300 eV and Γ. They were interpolated to 4×4×4 wavevectors. The long-ranged forces of the Born charges are left out in this cell, where the filled and empty levels at that k-point, which may be a defect's, lie within 0.5 eV, and the levels there are smeared by 0.05 eV. A mode's diffusivity sums its couplings to the others by the heat flux, and we gave that sum's delta function a Gaussian's standard deviation of 0.64 meV, which is four spacings of the lower half of the modes. The modes have Bose–Einstein statistics, and the structure is frozen at every temperature. Anharmonicity, the long free paths of sound waves, any electrons' heat and a film's interfaces are left out.", "known_error": "It usually reads low, and it failed its check on changes. For about 35 chalcogenide glasses and films at room temperature, it gave a median of about 0.75 of the measured value, and 0.6 to 1.15 for eight in ten. Most bulk selenides read about 0.7, as did Ge₂Sb₂Te₅, the best-measured film, while one laboratory's films and two Te-rich glasses mostly read high. It followed the changes among bulk Ge–Ga–Se glasses, but among like tellurides it did worse than assuming none. Other temperatures are unchecked, and many such glasses soften or crystallise below 600 K.", "cautions": ["Some of these results are doubtful; see the notes after them."], "at_300_k_w_per_m_k": 0.165, "along_x_y_and_z_at_300_k_w_per_m_k": [0.207, 0.145, 0.143], "by_temperature_w_per_m_k": {"100 K": 0.145, "150 K": 0.155, "200 K": 0.161, "250 K": 0.163, "300 K": 0.165, "400 K": 0.167, "500 K": 0.168, "600 K": 0.168}, "notes_on_the_results": {"cautions": ["In this cell, some interpolated modes away from Γ are imaginary, and are left out."]}}, "run_times": ["r²SCAN+rVV10 relaxation, perturbation theory and Allen–Feldman sums in our DFT code (103 atoms): 505 s on 16 vCPUs (AMD EPYC)."]}